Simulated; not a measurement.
{"formula": "RhGe", "space_group": "Pnma", "property": "relaxed structure and ground state", "method": {"name": "r²SCAN", "program": "ABINIT 10.8.3", "in_general": "The crystal is relaxed with density functional theory in ABINIT, a plane-wave PAW code, using r²SCAN, a meta-GGA functional, with spin. DFT starts from a learned potential's guess (PET-MAD or PET-OMat) where that lies near the starting structure, and from the starting structure too where the guess goes far. A few collinear magnetic orders are tried wherever a moment survives, and the relaxation keeps the starting symmetry unless such an order lowers it. All this is at 0 K, for perfectly ordered crystals, without zero-point energy, spin–orbit coupling, a Hubbard U or long-range dispersion forces. ABINIT's PAW files are the JTH set, which was made with PBE."}, "values": {"volume_Å3_per_atom": 15.19, "density_g_per_cm3": 9.59, "formation_energy_eV_per_atom": -0.546, "band_gap_eV": 0.0, "magnetic_order": "none"}, "structure": {"cell": {"a": 5.66, "b": 3.347, "c": 6.418}, "sites": [["Rh", "4c", 0.0047, 0.25, 0.204], ["Ge", "4c", 0.1927, 0.25, 0.5668]], "relaxed_in": "r²SCAN", "starting_structure": "a measured one from the Crystallography Open Database", "before_relaxation": {"space_group": "Pnma", "cell": {"a": 5.7, "b": 3.25, "c": 6.48}, "sites": [["Rh", "4c", 0.007, 0.25, 0.202], ["Ge", "4c", 0.191, 0.25, 0.564]]}}, "measured": ["Measured at an unlisted temperature: a = 5.700 Å, b = 3.250 Å and c = 6.480 Å (Wyckoff, Crystal Structures, volume 1, 1963; COD 9008941). The relaxed volume is 1.3% larger. In the measured cell, the relaxed fractional coordinates put every atom within 0.03 Å of its measured place."], "notes_on_the_results": {"notes": ["Relaxed RhGe: space group Pnma, 8 atoms in the primitive cell, 15.19 Å³ per atom, 9.59 g/cm³", "Neighbours: Rh has 6 Ge at 2.48 to 2.56 Å and 4 Rh (2 at 2.89 and 2 at 3.11 Å). Ge has 6 Rh at 2.48 to 2.56 Å and 2 Ge at 2.88 Å.", "Formation energy: −0.546 eV per atom, from fcc Rh (space group Fm-3m) and Ge (space group Fd-3m).", "Magnetism: no moments. No lower state came from starting with parallel spins.", "Band gap (r²SCAN): none, so it is a metal. The density of states at the Fermi level, averaged over about 0.1 eV, is 0.47 per eV per atom."]}, "run_times": {"this_calculation": ["ABINIT, r²SCAN single point, 4 runs (8 atoms): from 3.1 min (200 k-points, light settings) to 8.4 min (200 k-points, spin-polarised, light settings) on 16 vCPUs (AMD EPYC), summing to 19 min.", "The learned potential PET-OMat, finite-difference Hessian to precondition DFT's relaxation, 2 runs (8 atoms): 10 to 14 s each on 4 vCPUs.", "ABINIT, r²SCAN relaxation, 2 runs (8 atoms): 9.6 min (360 k-points, 3 steps) and 20 min (168 k-points, 5 steps) on 16 vCPUs (AMD EPYC).", "ABINIT, r²SCAN single point with band energies (8 atoms, 360 k-points, bands at 184 k-points): 7.0 min on 16 vCPUs (AMD EPYC).", "Together these used 15 vCPU-hours."]}}